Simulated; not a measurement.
{"formula": "Ni4Rh2Cu3", "space_group": "C2/m", "property": "orbital make-up of the electronic states", "method": {"name": "r²SCAN, with Löwdin's projections of the states", "program": "our DFT code", "known_error": "In our tests on 61 crystals, our DFT code and VASP agreed within 0.05 eV on a centre and 1 point on a share nine times in ten, but another choice of orbitals often changes a share by 10 to 60% of itself, and typically moves a centre by 0.1 eV, or by 0.3 for an early metal's d and 0.7 for a metal's p."}, "notes": ["Our DFT code projects the states on free atoms' orbitals, made orthogonal by Löwdin's method, and our own script averages over energy, so counts and shares are approximate.", "A shell's centre is the mean energy of the middle 80% of its filled states, over all its element's atoms, and its marks are the means around their 10% and 90% points. Its count includes its share of the bonds, so a formally empty shell has one too.", "Energies are from the Fermi level, and states are counted down to −12 eV. A shell may have gaps between its marks, so its centre is a mean and needn't be a level. Weight in a distant band can pull a mark far out, and the centre too.", "Densities of states are of both spins, and are converged to about 5%, except beside narrow peaks and in dips. Those at the Fermi level are averaged over about 0.1 eV, so beside a steep edge they take in its tail.", "The rest of the states lies in shells that aren't named, such as most elements' outer s, or in no orbital, as between the atoms. Most metals' empty p shells aren't projected on, so their neighbours' counts and shares take in part of that weight.", "The remaining notes are on the crystal's structure and ground state.", "r²SCAN can give a metal moments that are too large, or that the real one lacks, and can choose the wrong order."], "caution": "The crystal's structure or ground state is in some doubt; see the notes after the results.", "values": {"filled_shells": {"Ni 3d": {"electrons_per_atom": 8.8, "centre_eV": -2.14, "lower_mark_eV": -4.2, "upper_mark_eV": -0.6}, "Rh 4d": {"electrons_per_atom": 8.4, "centre_eV": -2.85, "lower_mark_eV": -5.2, "upper_mark_eV": -0.6}, "Cu 3d": {"electrons_per_atom": 9.7, "centre_eV": -3.01, "lower_mark_eV": -4.6, "upper_mark_eV": -1.4}}, "states_at_the_fermi_level_per_eV_per_atom": 0.93, "mean_states_per_eV_per_atom_in_ranges_from_the_fermi_level": {"−1.5 to 0 eV": 1.58, "−0.3 to 0 eV": 0.92, "0 to 0.3 eV": 1.02, "0 to 1.5 eV": 0.57}, "shares_at_the_fermi_level_percent": {"Ni 3d": 53, "Rh 4d": 28, "Cu 3d": 10, "the rest": 9}, "states_at_the_fermi_level_per_eV_per_atom_of_its_element": {"Ni 3d": 1.11, "Rh 4d": 1.17, "Cu 3d": 0.27}}, "structure": {"cell": {"a": 10.85, "b": 3.58, "c": 5.721, "beta": 108.81}, "sites": [["Ni", "4i", 0.2226, 0, 0.3311], ["Ni", "4i", 0.3286, 0, 0.0021], ["Rh", "4i", 0.4414, 0, 0.6707], ["Cu", "2a", 0, 0, 0], ["Cu", "4i", 0.1155, 0, 0.6723]], "relaxed_in": "r²SCAN", "starting_structure": "a calculated one from the Alexandria database"}, "ground_state": {"method": "r²SCAN", "program": "our DFT code", "energy_above_hull_meV_per_atom": 60, "magnetic_order": "ferromagnetic"}, "notes_on_the_results": {"notes": ["Within 1.5 eV of the Fermi level the density of states, per eV and atom and averaged over about 0.1 eV, is highest (2.17) at −1.35 eV. Within 1.5 eV of the Fermi level it is lowest (0.30) at +1.15 eV.", "The remaining notes are on the crystal's structure and ground state.", "The ground state leaves out spin–orbit coupling, which is strong on Rh, and can change or remove the moments, and with them the order and any gap."]}, "run_times": {"this_property": ["Our DFT code, r²SCAN single point with density of states (9 atoms, 847 k-points, 4,332-point k-mesh for the density of states, spin-polarised): 2.0 min on 16 vCPUs (AMD EPYC)."]}}